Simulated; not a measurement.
{"formula": "Ca2Pd5P2", "space_group": "P4/mmm", "property": "optical response and colour of a metal", "method": {"name": "r²SCAN", "program": "dft", "known_error": "In our tests on 21 metals, its reflectance near 633 nm missed the measured one by 4 percentage points in the median, but by 19 to 28 in copper, TiN and AuAl₂, and in an earlier test by 38 in VN."}, "notes": ["The spectrum is that of independent particles, without local fields or spin–orbit coupling. The free electrons' damping isn't calculated, but taken as 0.1 eV. The transitions between bands are smeared by 0.1 eV, and their lifetimes, which would smooth peaks and dips, are left out.", "A reflectance is a flat surface's at normal incidence, and the colour is that of its mirror reflection in daylight. They and ε are means over polarisations. The film is free-standing and has that mean ε, and the sunlight is AM1.5G. The sphere is far smaller than the wavelength, and a value for a range is a mean over photon energy.", "The lowest plasmon is taken as the first energy at which ε₁ rises through zero with an ε₂ under 2, or under 5 if that zero is sharp. The strongest peak of energy loss can lie far higher. Over 8 eV ε₁ often grazes zero, so the plasmon can be many eV wide, and another zero could have counted. Its energy hasn't been tested against measurement."], "values": {"unscreened_plasma_energy_of_free_electrons_eV": 3.08, "least_unscreened_plasma_energy_over_polarisations_eV": 2.91, "polarisation_of_plasmon_and_onset": "along c", "lowest_plasmon_eV": 13.37, "interband_onset_eV": null, "reflectance_percent": {"450 nm": 57, "550 nm": 59, "633 nm": 63, "650 nm": 63}, "permittivity_at_633_nm": {"ε1": -6.7, "ε2": 23}, "interband_ε2": {"0.5 eV": 29, "0.75 eV": 40, "1 eV": 40, "1.25 eV": 37, "1.5 eV": 30, "2 eV": 22, "3 eV": 8.4, "5 eV": 4.7}, "plasmonic_quality_−ε1/ε2_at_633_nm": 0.29, "colour_CIELAB": {"L*": 82, "a*": 2, "b*": 3, "C*": 4}, "sunlight_absorbed_by_an_opaque_piece_percent": 41, "daylight_through_a_10_nm_film_percent": 24, "width_of_hyperbolic_range_eV": 0.0, "absorption_of_a_small_sphere_in_water_um2_per_um3": {"400 to 700 nm": 20, "700 to 1350 nm": 3.9}, "mean_interband_ε2_from_800_to_2500_nm": 36}, "structure": {"cell": {"a": 4.142, "c": 8.745}, "sites": [["Ca", "1a", 0, 0, 0], ["Ca", "1b", 0, 0, 0.5], ["Pd", "1c", 0.5, 0.5, 0], ["Pd", "4i", 0, 0.5, 0.2383], ["P", "2h", 0.5, 0.5, 0.375]], "relaxed_in": "r²SCAN", "starting_structure": "a calculated one from the Open Quantum Materials Database"}, "ground_state": {"method": "r²SCAN", "program": "dft", "energy_above_hull_meV_per_atom": 37, "magnetic_order": "none"}, "notes_on_the_results": {"notes": ["The free electrons' plasma energy is 3.08 eV (2.9 across c and 3.4 along c). The plasmon is given for light polarised along c, where the crystal conducts best. That polarisation's ε₁ first rises through zero at 0.45 eV, but with an ε₂ of 39 that is too damped to count as a plasmon. The lowest zero that is sharp, or has little loss, is the plasmon at 13.37 eV.", "Up to 8 eV, the mean ε₂ of the transitions between bands has local peaks of 41 at 0.9 eV and 5.5 at 7.4 eV. For light polarised along c, the ε₂ of the transitions between bands is already over 1 at 0.3 eV, the lowest energy that is looked at, so no onset is given. A clear window, in which it stays under 1 just above the plasmon, is looked for only where the plasmon lies under 5 eV.", "At 633 nm, by axis, ε is −3.1 + 25i across c and −14 + 18i along c. Depending on the polarisation, it reflects 60% across c and 70% along c, a contrast of 10 points.", "Between 0.5 and 5 eV, a small sphere of it in water absorbs with its most prominent peak at 4.64 eV, where its cross-section for each volume is 71 μm² per μm³ and ε is −0.44 + 4.6i for the polarisation that absorbs most. The sphere's plasmon needs ε₁ near −3.5 and a small ε₂.", "From 1.08 eV to 1.76 eV, ε₁ is negative for one polarisation and positive for another, and that is the widest of several such stretches. But to count as hyperbolic it has to be larger in size than ε₂ in both, and no such range is 0.05 eV wide. Within that stretch it comes nearest at 1.54 eV, where ε is 8.0 + 30i across c and −8.8 + 33i along c."]}, "run_times": {"this_property": ["r²SCAN single point with independent-particle optics (9 atoms, 384 k-points, 192-point k-mesh for the optics, 141 bands, k·p interpolation between the k-points): 81 s on 4 vCPUs (AMD EPYC)."]}}